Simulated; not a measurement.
{"formula": "C9H11ClCuN6", "space_group": "Pmn2_1", "property": "surface energy and band edges", "of": {"face": "(0 1 0)", "termination": "H (out of N2H), with N (out of NH2) at 0.27 Å, C (out of CuCN2Cl) at 0.70 Å, CH (out of C3H) at 1.36 Å, C at 2.07 Å, 2 H at 2.39 Å, half a plane of N at 2.48 Å, H at 2.79 Å, 2 H at 3.10 Å, 2 C at 3.32 Å, 2 C (out of C3H) at 3.67 Å, CuN2Cl (out of CuCN2Cl) at 4.39 Å, 2 H (out of NH2) at 4.67 Å, 2 N (out of N2H) at 4.97 Å and 2 C at 5.38 Å beneath it as cut"}, "method": {"name": "r²SCAN+rVV10 on a slab, with HSE06 for the band edges that are marked so", "program": "dft"}, "notes": ["The cut isn't flat, but goes round some atoms.", "The cut breaks 2.1 Cu–N (1.95 Å) bonds per nm², for the two new faces together.", "The slab is bare and stoichiometric. A learned potential (PET-OMat) chose its cut and starting positions, from which r²SCAN+rVV10 relaxed it, with its middle held.", "The remaining notes are on the crystal's structure and ground state.", "r²SCAN binds monovalent Cu in halides too weakly against divalent Cu and the metal, by 0.3 to 0.5 eV for each Cu atom in our tests against measurement. So it makes the real CuCl, CuBr and CuI unstable, and halides with less Cu too stable.", "Without a U, the gap in r²SCAN+rVV10 of a compound with moments on an open d shell can be several times too narrow.", "r²SCAN+rVV10 can choose the wrong magnetic order, or give one to a crystal that really has none."], "caution": "Some of these results are doubtful; see the notes after them.", "structure": {"cell": {"a": 13.534, "b": 6.072, "c": 7.02}, "sites": [["Cu", "2a", 0, 0.1819, -0.0036], ["C", "2a", 0, 0.5679, 0.2264], ["C", "2a", 0, 0.6836, 0.9349], ["C", "2a", 0, 0.7937, 0.2285], ["C", "4b", 0.1943, 0.6948, 0.5435], ["C", "4b", 0.2079, 0.0225, 0.0961], ["C", "4b", 0.2106, 0.3614, 0.0009], ["N", "2a", 0, 0.5003, 0.0406], ["N", "2a", 0, 0.8652, 0.0432], ["N", "4b", 0.1498, 0.1838, 0.0346], ["N", "4b", 0.1977, 0.9095, 0.6039], ["H", "2a", 0, 0.4502, 0.3419], ["H", "2a", 0, 0.6846, 0.7813], ["H", "2a", 0, 0.9088, 0.3461], ["H", "4b", 0.1269, 0.6012, 0.5368], ["H", "4b", 0.1377, 1.0061, 0.6364], ["H", "4b", 0.1842, 0.8601, 0.138], ["H", "4b", 0.182, 0.5148, 0.9475], ["Cl", "2a", 0, 0.1967, 0.6348]], "relaxed_in": "r²SCAN+rVV10", "starting_structure": "a measured one from the Crystallography Open Database", "slab": {"atoms": 224, "thickness_A": 24.3, "surface_cell": {"a": 7.02, "b": 13.53, "gamma": 90.0}}}, "values": {"surface_energy_J_per_m2": null, "ionisation_energy_eV": null, "electron_affinity_eV": null}, "ground_state": {"method": "r²SCAN+rVV10", "program": "dft", "energy_above_hull_meV_per_atom": 191, "magnetic_order": "antiferromagnetic"}, "notes_on_the_results": {"notes": ["The slab, or the cell that it's set against, may not have kept the crystal's state of spins and orbitals, since the slab has under a quarter of that cell's gap. So its figures are unreliable, and none is given as a value.", "The remaining notes are on the crystal's structure and ground state.", "Its volume ends 5% smaller than in the measured structure from which it began. The calculation leaves out thermal and zero-point expansion."], "on_the_method": {"known_error": "None applies, since it gives no value."}}, "run_times": {"this_property": ["The learned potential PET-OMat, first guess at the structure, which DFT may not use (112 atoms): 32 s on 4 vCPUs (AMD EPYC).", "The learned potential PET-OMat, screening and relaxations of candidate slabs, 4 runs: from 10 s (at most 96 atoms) to 9.3 min (at most 200 atoms, 1 face) on 16 vCPUs, summing to 17 min.", "r²SCAN+rVV10 single point, 15 runs (spin-polarised): from 21 s (112 atoms, 2 k-points, cell with vacuum) to 9.2 min (224 atoms, 32 k-points, cell with vacuum) on 16 vCPUs, summing to 35 min.", "r²SCAN+rVV10 relaxation in a fixed cell, 10 runs (spin-polarised, cell with vacuum): from 96 s (112 atoms, 6 k-points, 9 steps) to 15 min (224 atoms, 18 k-points, 14 steps) on 16 vCPUs (AMD EPYC), summing to 51 min.", "r²SCAN+rVV10 single point with band energies, 5 runs (spin-polarised): from 28 s (112 atoms, 12 k-points, bands at 1 k-point) to 11 min (224 atoms, 32 k-points, bands at 14 k-points, cell with vacuum) on 16 vCPUs (AMD EPYC), summing to 29 min.", "HSE06 single point with band energies (112 atoms, 4 k-points, bands at 3 k-points, spin-polarised): 81 s on 32 vCPUs (AMD EPYC).", "HSE06 single point, 3 runs (112 atoms, spin-polarised, cell with vacuum): from 1.7 min (2 k-points) to 8.7 min (6 k-points) on 16 vCPUs (AMD EPYC), summing to 12 min.", "Together these used 39 vCPU-hours.", "These runs were for 4 cuts of its faces together."]}}